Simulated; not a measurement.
{"formula": "LuNbO4", "space_group": "C2/c", "property": "point defect", "of": {"defect": "Ce on Lu's site"}, "method": {"name": "HSE06 supercell at one k-point, with the atoms held where r²SCAN left them after a search in PBEsol, and corrected for its size", "program": "VASP 6.6.1, with our DFT code for the band gap and the permittivities, and pydefect 0.10.1 for the correction", "known_error": "Levels of a 4f shell weren't checked against measurement, but in r²SCAN Eu's lay 1.1 and 2.9 eV nearer the valence band, in two crystals, than an empirical model of spectra puts them."}, "notes": ["Charges from +1 to −1 were calculated, in a supercell of 60 atoms whose images lie 9.7 Å apart. There, at one mean-value k-point, away from Γ, VASP relaxed nine defect structures with PBEsol, and then, with r²SCAN, the best at each charge that the defect held. A relaxation stops, often at its first step in the second functional, once it is predicted to gain under 4 meV more in the first or 8 meV in the second, and that gain is counted. One that runs out of steps may have up to 50 meV left. The size correction (after Kumagai and Oba) uses a static permittivity of 14 to 30 by axis.", "Where Ce has a partly filled d or f shell, its levels are less sure, since its structures and spins are r²SCAN's, and a hybrid too can misplace such a shell. Spin–orbit coupling is left out, though it is strong in the f shell of Ce.", "Only the nearest neighbours are listed, so longer bonds may be left out.", "In such a compound of Nb, HSE06's gap may be too wide as well as too narrow, and the levels' depths err with it.", "The remaining notes are on the crystal's structure and ground state.", "In a wide-gap oxide of Ti, V, Nb, Ta, Mo or W, the gap in r²SCAN is typically 0 to 15% below the measured edge of absorption, by our tests."], "structure": {"cell": {"a": 7.014, "b": 10.833, "c": 5.054, "beta": 132.17}, "sites": [["Lu", "4e", 0, 0.1282, 0.25], ["Nb", "4e", 0, 0.6097, 0.25], ["O", "8f", 0.1651, 0.2881, 0.6631], ["O", "8f", 0.2499, 0.0324, 0.793]], "relaxed_in": "r²SCAN", "starting_structure": "a calculated one from the Materials Project"}, "values": {"host_band_gap_eV": 5.23, "stable_charges": [1, 0], "transition_levels": [{"charges": "+1/0", "above_valence_band_eV": 2.88, "below_conduction_band_eV": 2.35}]}, "ground_state": {"method": "r²SCAN", "program": "our DFT code", "energy_above_hull_meV_per_atom": 0, "magnetic_order": "none"}, "notes_on_the_results": {"notes": ["VASP then ran HSE06 on two of the defect's structures and on the perfect cell, with the atoms held. Those are the states that were stable in r²SCAN or might become so, and the hybrid hasn't tested any other charge. The valence-band top is the perfect cell's highest level, moved by r²SCAN's step from its k-point to the true top, and the gap of 5.2 eV is HSE06's by our DFT code.", "As the Fermi level rises through the gap, the defect's charge goes from +1 to 0. (+1/0) lies 2.88 eV above the valence-band top and 2.35 eV below the conduction-band bottom. No negative state was found to be stable in the gap.", "Counting from the valence-band top, the study from r²SCAN's energies, in the same gap, has (+1/0) at 3.20 eV.", "At a charge of +1, it has 8 O at 2.29 to 2.39 Å, where Lu had 8 O at 2.27 to 2.37 Å. At a charge of 0, with one unpaired electron and 96% of the atoms' spin on one Ce, it has 8 O at 2.36 to 2.45 Å, where Lu had 8 O at 2.27 to 2.37 Å."]}, "run_times": {"this_property": ["Our DFT code, r²SCAN single point (12 atoms, 75 k-points): 7 s on 4 vCPUs (AMD EPYC).", "Our DFT code, HSE06 single point with band energies (12 atoms, 45 k-points, bands at 6 k-points): 54 s on 16 vCPUs (AMD EPYC).", "Our DFT code, r²SCAN single point with band energies (12 atoms, 128 k-points, bands at 4 k-points): 8 s on 4 vCPUs (AMD EPYC).", "Our DFT code, r²SCAN DFPT Γ-point phonons, permittivity and Born charges with their ground state (12 atoms, 75 k-points, further k-points of its own for the field's response): 22 s on 16 vCPUs (AMD EPYC).", "pydefect, finite-size charge corrections, 10 runs: 2 to 3 s each on 4 vCPUs (AMD EPYC), summing to 27 s.", "Its runs, timed or not, include those on the perfect crystal, and the semilocal search for the defect's structures."]}}